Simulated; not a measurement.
{"material": "P4/mbm YB₄(100) on P6/mmm YGa₂(11-20)", "family": "joints between two conductors", "design": {"substrate": "YGa2", "film": "YB4", "fit": 1}, "method": "One abrupt interface between two stoichiometric slabs in vacuum, at 0 K, with the film strained to the substrate. Indices are on the axes of each space group's standard setting. Each crystal was relaxed beforehand in r²SCAN+rVV10 in VASP. The learned potential PET-MAD ranked its faces and endings, and with D3 chose the arrangement, and but for magnetic metals and some other magnets set the film's thinning and inner displacements and each slab's far face, which DFT holds as they are. r²SCAN+rVV10 in our DFT code (PAW, 480 eV, dipole correction) relaxed up to 6 Å on each side of the interface, and the same atoms of each slab alone, for up to three pairs of endings. The values are those of the pair with the highest work of separation less the cost of its two cuts, which is the potential's less what the bare slabs gain in DFT.", "check_against_measurements": {"summary": "The works were compared with published values for 30 pairs. The 6 pairs of solid elements, whose values rest on estimated surface energies, were 0.27 J/m² off (root mean square), but the 24 of a metal on a carbide, nitride or boride, mostly measured as liquid drops and then raised by 28% (the median by which the solid metals' calculated surface energies exceed their liquids' measured surface tensions), were 1.3 J/m² too high on average, and their differences hardly beat predicting none (1.15 against 1.26 J/m²). The work functions of 41 faces, nearly all of elements, were 0.31 eV off, and 0.11 eV too low on average. Works between other compounds, and the distance, are unchecked. About a fifth of the library was added after this comparison: most of its magnets, ordered alloys and semimetals, every crystal of over 24 atoms, and those with Pr, Nd or a noble gas.", "properties": {"work of separation": {"bar": "missed, with an error in a change of 1.18 J/m², against a bar of 0.45 and 1.44 for predicting no change", "least_change_taken_as_resolved": "1.45 J/m²"}, "contact potential": {"bar": "missed, with an error in a change of 0.41 eV, against a bar of 0.30 and 0.82 for predicting no change", "least_change_taken_as_resolved": "0.45 eV"}}}, "warnings": ["Nothing tests how far the two crystals would react in time, or whether this interface could be grown. Other faces, endings or oxygen contents can give very different values."], "substrate": {"formula": "YGa2", "space_group": "P6/mmm", "lattice_lengths_A": [4.164, 4.164, 4.111], "face": "(11-20)", "cells_in_the_ending": 1, "outer_planes_before_relaxing": "YGa₂, YGa₂ at 2.1 Å", "on_the_relaxed_bare_face": "each element's outermost atom lies at a depth of 0.0 Å for Ga and 0.3 Å for Y", "bare_work_function_eV": 4.45}, "film": {"formula": "YB4", "space_group": "P4/mbm", "lattice_lengths_A": [7.096, 7.096, 4.013], "face": "(100)", "cells_in_the_ending": 1, "outer_planes_before_relaxing": "YB, B at 0.7 Å, B₃ at 1.2 Å, B at 1.6 Å", "on_the_relaxed_bare_face": "each element's outermost atom lies at a depth of 0.0 Å for B and 0.0 Å for Y", "note": "The lattice lengths are the unstrained crystal's, and the bare levels the strained film's.", "bare_work_function_eV": 3.76}, "fit": "1 cell of YB₄(100) on 1 of YGa₂(11-20), with [001] along [0001], in 29.6 Å² and 58 atoms; the film is strained by +2.4% and +1.6% in the plane and −0.7% along its normal", "values": {"work_of_separation_J_per_m2": 3.78, "shortest_distance_across_A": 2.05, "contact_potential_eV": -0.7}, "standard_errors": {}, "definitions": {"work_of_separation_J_per_m2": "The energy to part the interface into two relaxed slabs, with the film still strained.", "shortest_distance_across_A": "The shortest distance between an atom of the substrate and one of the film.", "contact_potential_eV": "The film's work function less the substrate's, on the bare faces that join."}, "search": ["the learned potential PET-MAD, with D3's dispersion, relaxed 32 placings, and has a work of separation of 3.66 J/m² for this one", "YGa₂ ends, before relaxing and in one cell of its face, in YGa₂, YGa₂ at 2.1 Å", "YB₄ ends, before relaxing and in one cell of its face, in YB, B at 0.7 Å, B₃ at 1.2 Å, B at 1.6 Å"], "other_endings": [], "bonding": "shortest distance across 2.05 Å (B–Ga, the film's atom first); contacts within 1.17 times their covalent radii and 0.7 Å of both atoms' shortest: B–Ga 6.7 per nm² at 2.05–2.20 Å, B–Y 13.5 per nm² at 2.79–2.92 Å", "structure": {"cell_A": [[4.111, 0.0, 0.0], [0.0, 7.212, 0.0], [0.0, 0.0, 38.4]], "symbols": "Y Ga Ga Y Ga Ga Y Ga Ga Y Ga Ga Y Ga Ga Y Ga Ga Y B B B B B B B B Y Y B B B B B B B B Y Y B B B B B B B B Y Y B B B B B B B B Y", "substrate_atoms": 18, "positions_from_the_learned_potential_A": [[0.0, 3.6, 6.87], [2.05, 1.26, 6.58], [2.05, 5.94, 6.57], [0.0, 7.21, 8.85], [2.05, 4.85, 8.84], [2.05, 2.37, 8.84], [0.0, 3.6, 10.95], [2.06, 1.21, 10.97], [2.06, 6.0, 10.97], [4.1, 7.2, 13.0], [1.98, 4.83, 13.11], [2.13, 2.42, 13.03], [0.02, 3.61, 15.12], [1.93, 1.16, 15.04], [2.19, 6.03, 15.23], [0.03, 7.16, 17.69], [2.05, 4.86, 17.32], [2.11, 2.42, 17.01], [0.02, 6.98, 31.78], [2.08, 5.21, 31.83], [2.08, 1.88, 31.0], [2.08, 3.56, 30.98], [0.86, 4.79, 30.66], [3.3, 4.79, 30.66], [2.08, 6.06, 30.27], [2.08, 0.55, 30.01], [2.08, 4.54, 29.37], [0.02, 2.55, 29.38], [0.02, 6.05, 28.35], [2.08, 0.91, 28.31], [2.08, 4.13, 27.7], [2.08, 2.43, 27.35], [3.3, 1.17, 27.09], [0.86, 1.17, 27.09], [2.08, 7.12, 26.82], [2.08, 5.41, 26.48], [2.08, 1.43, 25.84], [0.02, 3.48, 25.82], [0.02, 7.07, 24.84], [2.08, 5.03, 24.81], [2.08, 1.81, 24.17], [2.08, 3.52, 23.83], [0.86, 4.77, 23.57], [3.31, 4.77, 23.57], [2.08, 6.03, 23.31], [2.08, 0.52, 22.96], [2.08, 4.52, 22.33], [0.02, 2.44, 22.32], [0.03, 6.08, 21.29], [2.08, 0.88, 21.29], [2.08, 4.15, 20.65], [2.08, 2.42, 20.36], [3.31, 1.16, 20.06], [0.85, 1.16, 20.05], [2.08, 7.12, 19.72], [2.09, 5.43, 19.42], [2.08, 1.47, 18.84], [0.02, 3.47, 18.96]], "relaxed_positions_A": [[0.0, 3.6, 6.87], [2.05, 1.26, 6.58], [2.05, 5.94, 6.57], [0.0, 7.21, 8.85], [2.05, 4.85, 8.84], [2.05, 2.37, 8.84], [0.0, 3.6, 10.95], [2.06, 1.21, 10.97], [2.06, 6.0, 10.97], [4.11, 7.21, 13.01], [2.07, 4.83, 13.1], [2.05, 2.42, 13.04], [0.01, 3.62, 15.14], [2.07, 1.16, 15.06], [2.05, 6.01, 15.21], [0.01, 7.19, 17.68], [2.07, 4.86, 17.32], [2.06, 2.4, 17.04], [0.01, 6.97, 31.83], [2.07, 5.19, 31.87], [2.07, 1.86, 31.05], [2.07, 3.55, 31.03], [0.85, 4.78, 30.71], [3.29, 4.77, 30.71], [2.07, 6.05, 30.32], [2.07, 0.54, 30.06], [2.07, 4.52, 29.42], [0.01, 2.53, 29.42], [0.01, 6.04, 28.4], [2.07, 0.9, 28.36], [2.07, 4.12, 27.75], [2.07, 2.41, 27.39], [3.29, 1.15, 27.14], [0.84, 1.15, 27.14], [2.07, 7.11, 26.86], [2.07, 5.39, 26.53], [2.07, 1.41, 25.89], [0.01, 3.46, 25.86], [0.01, 7.06, 24.88], [2.07, 5.02, 24.86], [2.07, 1.79, 24.22], [2.07, 3.5, 23.87], [0.85, 4.77, 23.61], [3.29, 4.77, 23.61], [2.07, 6.02, 23.36], [2.07, 0.52, 23.01], [2.07, 4.5, 22.36], [0.01, 2.46, 22.33], [0.01, 6.09, 21.33], [2.07, 0.88, 21.33], [2.07, 4.14, 20.68], [2.07, 2.41, 20.39], [3.29, 1.15, 20.08], [0.84, 1.15, 20.08], [2.07, 7.11, 19.75], [2.07, 5.42, 19.45], [2.07, 1.46, 18.87], [0.01, 3.48, 18.99]], "largest_force_eV_per_A": 0.065}, "run_times": ["structure search with the learned potential PET-MAD and D3 (58 atoms): 174 s on 16 vCPUs (AMD EPYC).", "r²SCAN+rVV10 relaxation of a slab in our DFT code, 3 runs (18 to 58 atoms): 14 to 59 s each on 16 vCPUs (AMD EPYC).", "r²SCAN+rVV10 single point of a slab in our DFT code, 3 runs (18 to 58 atoms): 22 to 102 s each on 16 vCPUs (AMD EPYC, Intel Xeon)."]}